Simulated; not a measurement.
{"formula": "Y0.25Ca0.75TiO3", "space_group": "Pnma", "property": "random alloy", "of": {"alloy": "Y1-xCaxTiO3", "x": 0.75}, "method": {"name": "r²SCAN+U (U = 1.4 eV on Ti) on a special quasirandom cell of 80 atoms, at 0 K and without the entropy of mixing; the gap is HSE06's without spin–orbit coupling, from that cell's highest filled level to its lowest empty one", "program": "The DFT code, and icet 4.0 for the arrangement", "known_error": "We have no test on such magnets, and in our tests on 44 magnetic insulators of 3d metals HSE06 missed the measured gap by 0.7 eV on average."}, "notes": ["The gap is that of one small arrangement, whose outermost levels may lie on a few atoms, so it can differ in a larger cell.", "In our tests two codes' mixing energies differed by up to 1.3 meV per atom, which here would be 0.03 eV in the interaction parameter.", "HSE06 can hold up the moments of an open d shell, and open a false gap in a compound that is really a metal, or make a real gap far too wide.", "r²SCAN+U can choose the wrong magnetic order for an end member, or give one to a crystal that really has none.", "The cell holds only 4 Y atoms, so it is a rough stand-in for a random alloy.", "The distances are means over each shared site's 8 nearest atoms.", "The formation energy is relative to fcc Ca, hcp Y (ferromagnetic in r²SCAN, unlike the real metal; the moments lower that metal by about 40 meV per Y atom), Ti's fitted energy and O₂'s fitted energy."], "caution": "Some of these results are doubtful; see the notes after them.", "values": {"band_gap_eV": 0.64, "mixing_energy_meV_per_atom": -4.2, "interaction_parameter_eV_per_shared_site": -0.111, "formation_energy_eV_per_atom": -3.494, "net_spin_moment_μB_per_atom": 0.05, "mean_sizes_of_spin_moments_in_atomic_spheres_μB": {"Ti": 0.18}, "density_g_per_cm3": 4.36, "volume_Å3_per_atom": 11.29, "volume_above_vegards_law_percent": 0.1, "mean_nearest_neighbour_distances_Å": {"Y–O": 2.43, "Ca–O": 2.5}}, "structure": {"cell": {"a": 5.505, "b": 7.652, "c": 5.363}, "sites": [[{"Y": 0.25, "Ca": 0.75}, "4c", 0.051, 0.25, 0.4887], ["Ti", "4a", 0, 0, 0], ["O", "4c", 0.4743, 0.25, 0.5875], ["O", "8d", 0.2054, 0.546, 0.7029]], "relaxed_in": "r²SCAN+U", "starting_structure": "one between the relaxed YTiO3 and CaTiO3, both begun in the structure of YTiO3, which is a measured one from the Crystallography Open Database"}, "ground_state": {"method": "r²SCAN+U", "program": "dft", "energy_above_hull_meV_per_atom": 0}, "notes_on_the_results": {"notes": ["The cell's spins were started in the ferromagnetic order that was found for YTiO3, with its ions' orbitals filled as in the end members. No other start was tried, so a lower state may exist, and a real alloy's spins may be disordered. The mixing energy is taken from each end member's own lowest state, which for CaTiO3 has no moments.", "A U can give moments to a compound with one d electron that really has none, as it does the metal SrVO₃, and VO₂, whose ions really pair. An end member here has similarly small moments, so the alloy's values may share that doubt.", "The structure is the supercell's average, in YTiO3's symmetry, and the atoms lie up to 0.13 Å from its sites. A learned potential took the relaxation's first steps, and DFT finished it.", "Another structure of this formula, one from the Materials Project in space group Pm, lies 1 meV per atom above the crystal, which counts as a tie, and has nearly the same volume."]}, "run_times": {"this_property": ["r²SCAN+U single point, 13 runs (spin-polarised): from 8 s (20 atoms, 36 k-points) to 36 s (20 atoms, 180 k-points) on 16 vCPUs, summing to 4.3 min.", "r²SCAN+U single point, 18 runs: from 7 s (20 atoms, 24 k-points, spin-polarised, light settings) to 7.1 min (40 atoms, 100 k-points, spin-polarised) on 4 vCPUs, summing to 15 min.", "r²SCAN+U search for the lowest filling of the orbitals, 2 runs (20 atoms, 18 k-points, spin-polarised, light settings): 13 to 68 s each on 4 vCPUs (Intel Xeon 6975P-C).", "r²SCAN+U relaxation (20 atoms, 90 k-points, spin-polarised, 8 steps): 5 s on one H100 GPU.", "r²SCAN+U single point with band energies, 2 runs (20 atoms, 200 k-points, spin-polarised): 33 s (bands at 15 k-points) and 73 s (bands at 72 k-points) on 4 vCPUs.", "r²SCAN+U single point with band energies (20 atoms, 200 k-points, bands at 10 k-points, spin-polarised): 16 s on 16 vCPUs (Intel Xeon).", "The learned potential PET-MAD, first guess at the structure, which DFT may not use (20 atoms): 15 s on 4 vCPUs (AMD EPYC).", "r²SCAN+U single point, 3 runs (20 atoms): from 17 s (36 k-points, spin-polarised) to 19 s (200 k-points) on 4 vCPUs (AMD EPYC), summing to 55 s.", "r²SCAN+U single point (80 atoms, 48 k-points, spin-polarised): 14 min on 16 vCPUs (AMD EPYC).", "r²SCAN+U relaxation, 2 runs (20 atoms, 36 k-points, 5 steps): 18 to 19 s each on 4 vCPUs (AMD EPYC).", "r²SCAN+U relaxation, 2 runs (80 atoms, 3×3×3 k-mesh, spin-polarised, 6 steps): 9.5 to 14 min each on 16 vCPUs (AMD EPYC).", "r²SCAN+U single point with band energies, 5 runs: from 12 s (20 atoms, 200 k-points, bands at 36 k-points) to 13 min (80 atoms, 48 k-points, bands at 120 k-points, spin-polarised) on 16 vCPUs (AMD EPYC), summing to 34 min.", "The learned potential PET-OMat, relaxations of the shaken end members, with the choice of their supercell (80 atoms): 62 s on 4 vCPUs (AMD EPYC).", "icet and the learned potential PET-OMat, search for a special quasirandom structure, and its relaxation to start DFT from (80 atoms): 40 s on 4 vCPUs (AMD EPYC).", "r²SCAN+U relaxation, unconverged, 2 runs (80 atoms, 3×3×3 k-mesh, spin-polarised, 6 steps): 10 to 14 min each on 16 vCPUs (AMD EPYC).", "HSE06 single point with band energies, 2 runs (80 atoms, 8 k-points, bands at 3 k-points, spin-polarised): 5.3 to 5.5 min each on 32 vCPUs (AMD EPYC).", "PBEsol+U single point, 2 runs (80 atoms, 4 k-points, spin-polarised): 19 to 30 s each on 16 vCPUs (AMD EPYC).", "PBEsol+U search for the lowest filling of the orbitals (80 atoms, 4 k-points, spin-polarised, light settings): 5.3 min on 16 vCPUs (AMD EPYC).", "Together these used 36 vCPU-hours and 5 s of an H100.", "Its runs, timed or not, include those on its pure end members."]}}